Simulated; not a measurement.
{"formula": "AgInMoO5", "space_group": "C2/c", "property": "refractive index and optical absorption", "method": {"name": "r²SCAN by independent particles, moved to HSE06's gap, without excitons, local fields, phonons or spin–orbit coupling", "program": "dft", "known_error": "In our tests on 54 crystals with direct gaps over 1.2 eV, it missed the refractive index measured below the gap by 3% on average, while Abbe numbers were about a quarter too high, and absorption near the edge was often only half the measured."}, "notes": ["The onsets share the error of HSE06's gap. In our tests on 25 oxides of early transition metals to which it gave 2 to 4 eV, HSE06 missed the measured gap, mostly an edge of absorption, by 0.4 eV on average, and was usually too wide.", "Coordinates of k are in the reciprocal axes of the conventional cell.", "The remaining notes are on the crystal's structure and ground state.", "r²SCAN puts Cu's and Ag's filled d levels too high, so such a compound's gap is typically 0.8 to 1.5 eV too narrow, and can close."], "caution": "The crystal's structure or ground state is in some doubt; see the notes after the results.", "values": {"refractive_index_at_long_wavelengths": 2.04, "electronic_permittivity": 4.16, "refractive_index_at_589_nm": 2.11, "refractive_index_at_589_nm_by_polarisation": {"perpendicular to the bc plane": 2.05, "along c": 2.11, "along b": 2.16}, "birefringence_at_long_wavelengths": 0.096, "birefringence_at_589_nm": 0.115, "abbe_number": 20, "onset_of_direct_absorption_at_1_per_μm_eV": 3.44, "onset_above_band_gap_eV": 0.39, "onset_of_direct_absorption_at_10_per_μm_eV": 3.9, "direct_absorption_at_589_nm_per_μm": 0, "efficiency_of_an_ideal_solar_cell_0.5_μm_thick_by_direct_absorption_percent": 1.7}, "structure": {"cell": {"a": 7.357, "b": 9.338, "c": 7.461, "beta": 111.31}, "sites": [["Ag", "4e", 0, 0.3188, 0.25], ["In", "4a", 0, 0, 0], ["Mo", "4e", 0, 0.665, 0.25], ["O", "4e", 0, 0.0813, 0.25], ["O", "8f", 0.1025, 0.2207, 0.6234], ["O", "8f", 0.1816, 0.4436, 0.9167]], "relaxed_in": "r²SCAN", "starting_structure": "a calculated one from the Alexandria database"}, "ground_state": {"method": "r²SCAN", "program": "dft", "energy_above_hull_meV_per_atom": 79, "magnetic_order": "none"}, "notes_on_the_results": {"notes": ["Every transition is moved up by 1.08 eV, which makes the least direct gap 3.17 eV, as in HSE06. The band gap in HSE06 is 3.04 eV, and without phonons nothing is absorbed between the two.", "The transition across r²SCAN's least direct gap, at the zone-boundary point k = (0, 1, 0), is forbidden or nearly so: its Kane energy 2|p|²/m is under 0.01 eV. No transition at that point up to 3.0 eV higher has a mean Kane energy of 1 eV.", "Some polarisation reaches 1 per μm at 3.31 eV, and at 3.73 eV all of them do, a spread of 0.43 eV. The first polarisation lies along b and the last at 8° from a, 90° apart.", "Up to 10 eV, the mean ε₂, smoothed by 0.1 eV, has peaks of 1.6 at 4.0 eV, 2.2 at 5.2 eV, 5.3 at 6.5 eV and 5.8 at 9.0 eV.", "Sunlight (AM1.5G) offers 1.6 mA/cm² above the band gap of 3.04 eV, of which a film 500 nm thick on a mirror, with no reflection at its front, absorbs 0.7 by direct transitions. With only the radiative loss of a perfect absorber with that gap, a film's efficiency would be 1.7%.", "The remaining notes are on the crystal's structure and ground state.", "The crystal's relaxation moved far from the starting structure."]}, "run_times": {"this_property": ["HSE06 single point with band energies (16 atoms, 45 k-points, bands at 5 k-points): 24 s on 16 vCPUs (AMD EPYC).", "r²SCAN single point with independent-particle optics (16 atoms, 84 k-points, 137 bands, k·p interpolation between the k-points): 51 s on 4 vCPUs (AMD EPYC).", "r²SCAN single point with independent-particle optics (16 atoms, 84 k-points, 1 k-point for the optics, 34 empty bands): 20 s on 4 vCPUs (AMD EPYC).", "Together these used 11 vCPU-minutes."]}}